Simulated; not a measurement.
{"formula": "Mg31NiO32", "space_group": "Pm-3m", "property": "Bader charges", "method": {"name": "r²SCAN+U (U = 2.4 eV on Ni), with Bader's analysis of the density", "program": "our DFT code", "known_error": "In our tests on over 100 crystals, our DFT code's and VASP's mean charges of an element differed by 0.01 e in the median, and by about 0.3 e at most, in perchlorates, where our DFT code's match a calculation with all the electrons."}, "notes": ["Sites are numbered by element in the order of the structure's list, and are given only where an element's atoms differ by 0.05 e or more.", "A Bader charge is not an oxidation state: in a salt it's usually smaller, and in an alloy it also counts how the atoms share the space.", "Our own script averages the atoms' charges, and gives any maximum of the density on a bond between two like atoms of a non-metal or metalloid to those atoms.", "The remaining notes are on the crystal's structure and ground state.", "In our tests on oxides of divalent Mn or Ni, the gap in r²SCAN with a U was mostly too narrow, by up to 1.8 eV.", "r²SCAN+U can choose the wrong magnetic order, or give one to a crystal that really has none."], "caution": "The crystal's structure or ground state is in some doubt; see the notes after the results.", "structure": {"cell": {"a": 8.407}, "sites": [["Mg", "1a", 0, 0, 0], ["Mg", "3c", 0, 0.5, 0.5], ["Mg", "3d", 0.5, 0, 0], ["Mg", "12i", 0, 0.2501, 0.2501], ["Mg", "12j", 0.5, 0.2505, 0.2505], ["Ni", "1b", 0.5, 0.5, 0.5], ["O", "6e", 0.25, 0, 0], ["O", "6f", 0.2488, 0.5, 0.5], ["O", "8g", 0.2502, 0.2502, 0.2502], ["O", "12h", 0.2502, 0.5, 0]], "relaxed_in": "r²SCAN+U (U = 2.4 eV on Ni)", "starting_structure": "a guess, made by putting other elements into another crystal's structure, and relaxing or resizing it with learned potentials"}, "values": {"mean_charges_e": {"Mg": 1.74, "Ni": 1.25, "O": -1.73}, "charges_of_unlike_sites_e": {"O1": -1.74, "O2": -1.66, "O3": -1.74, "O4": -1.74}, "mean_basin_volumes_Å3": {"Mg": 4.4, "Ni": 8.7, "O": 14.0}}, "ground_state": {"method": "r²SCAN+U", "program": "our DFT code", "energy_above_hull_meV_per_atom": 1, "magnetic_order": "ferromagnetic", "kind_of_order_is_decided_in_this_method": false}, "notes_on_the_results": {"notes": ["The remaining notes are on the crystal's structure and ground state.", "The magnetic order is undecided, since the lowest states are too close to rank with confidence. The spins lie 8.4 Å or more apart and hardly couple, so they would be paramagnetic at all but the lowest temperatures."]}, "run_times": {"this_property": ["Our DFT code, r²SCAN+U single point with Bader charges (64 atoms, 128 k-points, spin-polarised): 72 s on 16 vCPUs (AMD EPYC)."]}}